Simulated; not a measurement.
{"formula": "TaWMo", "space_group": "I4mm", "property": "relaxed structure and formation energy", "method": {"name": "r²SCAN", "program": "dft", "known_error": "On alloys and other crystals with few anions or none in our tests, it missed measured formation enthalpies by 0.05 eV per atom and volumes by 1.5% on average. Its competing phases and elements may have used any of our builds. Put on one zero, their energies agreed within 0.13 meV per atom in nine of ten, but about one magnetic run in fifty ended in another state."}, "notes": ["A learned potential took the relaxation's first steps, and DFT finished it. No distortion of lower symmetry was looked for, except any that an order of spins or orbitals brings, so the crystal may be unstable against one.", "The values with spin–orbit coupling rest on a further run, with no atom moved. All the others leave it out.", "The hull is built from a list of measured and predicted phases of these elements, in the same method. Most of those were relaxed by a learned potential and then loosely by DFT, which in a few left the potential's cell as it was.", "In our tests the cohesive energies of 22 transition metals missed by 0.4 eV per atom on average, and a compound carries its elements' errors in proportion.", "The states at the Fermi level are averaged over about 0.1 eV.", "The formation energy is relative to bcc Ta, bcc W and bcc Mo."], "structure": {"cell": {"a": 3.193, "c": 9.645}, "sites": [["Ta", "2a", 0, 0, 0], ["W", "2a", 0, 0, 0.3279], ["Mo", "2a", 0, 0, 0.6693]], "relaxed_in": "r²SCAN", "before_relaxation": {"source": "a calculated one from the Alexandria database", "space_group": "I4mm", "cell": {"a": 3.211, "c": 9.663}, "sites": [["Ta", "2a", 0, 0, 0], ["W", "2a", 0, 0, 0.3286], ["Mo", "2a", 0, 0, 0.669]]}}, "values": {"formation_energy_eV_per_atom": -0.155, "energy_above_hull_meV_per_atom": 7, "cohesive_energy_eV_per_atom": 7.34, "band_gap_eV": 0.0, "states_at_fermi_level_per_eV_per_atom": 0.36, "unenhanced_sommerfeld_coefficient_mJ_per_K2_per_mol_of_atoms": 0.84, "density_g_per_cm3": 15.56, "volume_Å3_per_atom": 16.39, "magnetic_order": "none", "formation_energy_with_spin_orbit_eV_per_atom": -0.153, "band_gap_with_spin_orbit_eV": 0.0, "states_at_fermi_level_with_spin_orbit_per_eV_per_atom": 0.36, "dimensions_of_bonding": 3, "is_polar": true, "nearest_neighbours_Å": {"W–Mo": 2.73, "Ta–Mo": 2.79}, "neighbours": {"Ta": "5 Mo (4 at 2.79 and 1 at 3.19 Å), 5 W (4 at 2.80 and 1 at 3.16 Å) and 4 Ta at 3.19 Å", "W": "5 Mo (4 at 2.73 and 1 at 3.29 Å), 5 Ta (4 at 2.80 and 1 at 3.16 Å) and 4 W at 3.19 Å", "Mo": "5 W (4 at 2.73 and 1 at 3.29 Å), 5 Ta (4 at 2.79 and 1 at 3.19 Å) and 4 Mo at 3.19 Å"}, "lowest_mixture_of_other_formulas": [{"formula": "Ta3W2Mo3", "space_group": "Immm", "share_of_atoms": 0.774, "formation_energy_eV_per_atom": -0.181, "structure_is_by_analogy": true}, {"formula": "TaW5", "space_group": "Cmmm", "share_of_atoms": 0.129, "formation_energy_eV_per_atom": -0.076, "structure_is_from": "Alexandria"}, {"formula": "Ta2W3Mo4", "space_group": "P-3m1", "share_of_atoms": 0.097, "formation_energy_eV_per_atom": -0.131, "structure_is_from": "Alexandria"}], "energy_above_that_mixture_meV_per_atom": 7}, "notes_on_the_results": {"notes": ["Learned potentials relaxed some other structures of this formula and put them higher, and DFT didn't calculate them. The nearest is in space group Fmm2, and is estimated to lie about 75 meV per atom higher.", "The relaxed crystal is itself among the listed phases, one from Alexandria.", "No lower state came from starting with parallel spins."]}, "run_times": {"relaxation_and_ground_state": ["The learned potential PET-MAD, first guess at the structure, which DFT may not use (3 atoms): 15 s on 4 vCPUs (Intel Xeon).", "r²SCAN single point, 4 runs (3 atoms): from 6 s (200 k-points, spin-polarised) to 11 s (800 k-points, spin-polarised, light settings) on 4 vCPUs (AMD EPYC), summing to 33 s.", "r²SCAN relaxation (3 atoms, 800 k-points, 6 steps): 11 s on 4 vCPUs (AMD EPYC).", "r²SCAN relaxation (3 atoms, 4,608 k-points, 5 steps): 12 s on 16 vCPUs (AMD EPYC).", "r²SCAN single point with band energies (3 atoms, 864 k-points, bands at 349 k-points): 12 s on 4 vCPUs (AMD EPYC).", "r²SCAN single point with density of states (3 atoms, 3,087 k-points): 22 s on 4 vCPUs (AMD EPYC).", "r²SCAN+SOC single point with density of states (3 atoms, 3,087 k-points): 14 s on 16 vCPUs (AMD EPYC).", "Together these used 13 vCPU-minutes."]}}